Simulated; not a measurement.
{"formula": "Mg2ZnSe2S", "space_group": "Cmc2_1", "property": "Seebeck coefficient against doping and temperature", "of": {"carriers": "electrons"}, "method": {"name": "Boltzmann equation at a constant relaxation time, on r²SCAN's bands with spin–orbit coupling", "program": "The DFT code and BoltzTraP2 26.3.1"}, "notes": ["BoltzTraP2 interpolated the bands from 103 k-points that symmetry leaves distinct, and misses further points near the edges by about 1 meV.", "Each mass is that of one parabolic band with as many electrons and the same conductivity or Seebeck coefficient.", "The values without an axis are for grains of all orientations side by side.", "While one sign of carrier conducts, the coefficient depends on how the relaxation time changes with energy, and not on its length. The second set of values has scattering in proportion to the density of states, which in doped crystals missed measurements by more, nearly always falling short, and sometimes had the wrong sign.", "The highest power factor is sought among the dopings of 10¹⁷ to 10²¹ per cm³ that give the coefficient the carriers' own sign, and leave the Fermi level within 0.5 eV of the gap.", "Doping only moves the Fermi level in the static crystal's bands, which is crude at 10²¹ per cm³. Phonon drag and polarons are left out, and whether the crystal can be so doped or so heated isn't calculated.", "The remaining notes are on the crystal's structure and ground state.", "The gap in r²SCAN is typically 20 to 30% too narrow, by our tests."], "caution": "Some of these results are doubtful; see the notes after them.", "structure": {"cell": {"a": 12.335, "b": 7.063, "c": 6.575}, "sites": [["Mg", "8b", 0.1598, 0.1744, 0], ["Zn", "4a", 0, 0.3483, 0.4813], ["Se", "8b", 0.1596, 0.1752, 0.6086], ["S", "4a", 0, 0.3472, 0.1233]], "relaxed_in": "r²SCAN", "starting_structure": "a calculated one from the Alexandria database"}, "values": {"net_doping_per_cm3": [1e+18, 1e+19, 1e+20, 1e+21], "seebeck_coefficient_microvolt_per_K": {"300 K": [-297, -123, -32, null], "600 K": [-387, -198, -63, null], "900 K": [-441, -249, -93, null]}, "seebeck_coefficient_with_scattering_by_density_of_states_microvolt_per_K": {"300 K": [-248, -87, -15, null], "600 K": [-336, -152, -31, null], "900 K": [-387, -196, -49, null]}, "seebeck_coefficient_by_axis_microvolt_per_K": {"a": {"300 K": [-297, -123, -32, null], "600 K": [-387, -198, -63, null], "900 K": [-441, -249, -92, null]}, "b": {"300 K": [-297, -123, -32, null], "600 K": [-387, -199, -63, null], "900 K": [-442, -249, -93, null]}, "c": {"300 K": [-297, -123, -32, null], "600 K": [-387, -198, -63, null], "900 K": [-441, -248, -93, null]}}, "conductivity_over_relaxation_time_1e18_per_ohm_m_s": {"300 K": [0.13, 1.2, 11, null], "600 K": [0.12, 1.2, 10, null], "900 K": [0.12, 1.1, 10, null]}, "conductivity_over_relaxation_time_by_axis_1e18_per_ohm_m_s": {"a": {"300 K": [0.12, 1.2, 10, null], "600 K": [0.12, 1.1, 9.8, null], "900 K": [0.11, 1.1, 9.6, null]}, "b": {"300 K": [0.12, 1.2, 10, null], "600 K": [0.12, 1.2, 10, null], "900 K": [0.11, 1.1, 9.9, null]}, "c": {"300 K": [0.14, 1.3, 11, null], "600 K": [0.13, 1.3, 11, null], "900 K": [0.12, 1.2, 11, null]}}, "fermi_level_above_the_conduction_band_bottom_eV": {"300 K": [-0.02, 0.07, 0.33, null], "600 K": [-0.1, 0.04, 0.32, null], "900 K": [-0.2, -0.01, 0.3, null]}, "conductivity_mass_in_electron_masses": {"300 K": [0.22, 0.23, 0.27, null], "600 K": [0.23, 0.24, 0.27, null], "900 K": [0.24, 0.25, 0.28, null]}, "seebeck_mass_in_electron_masses": {"300 K": [0.21, 0.22, 0.23, null], "600 K": [0.22, 0.22, 0.23, null], "900 K": [0.22, 0.22, 0.24, null]}, "highest_power_factor_over_relaxation_time_1e10_W_per_m_K2_s": {"300 K": 1.9, "600 K": 5.2, "900 K": 9.3}, "doping_at_that_power_factor_per_cm3": {"300 K": 9e+18, "600 K": 2e+19, "900 K": 4e+19}, "seebeck_coefficient_at_that_power_factor_microvolt_per_K": {"300 K": -131, "600 K": -136, "900 K": -138}, "gap_of_these_bands_eV": 3.06}, "ground_state": {"method": "r²SCAN", "program": "dft", "energy_above_hull_meV_per_atom": 30, "magnetic_order": "none"}, "notes_on_the_results": {"notes": ["The bands have a gap of 3.06 eV, against a gap of 3.13 eV without spin–orbit coupling.", "Within 0.3 eV of their bottom, the conduction bands have minima at Γ (one valley).", "A null Seebeck coefficient at one doping is where the Fermi level would lie over 0.5 eV beyond the gap, which wasn't calculated."], "on_the_method": {"known_error": "In our only tests with gaps over 1 eV in r²SCAN, on three oxides and TiCoSb, whose gaps reach 2.2 eV, it fell short of all 14 measured coefficients, typically by a third."}}, "run_times": {"this_property": ["r²SCAN+SOC single point with band energies, 4 runs (12 atoms, 36 k-points): from 16 s (bands at 4 k-points) to 41 s (bands at 58 k-points) on 16 vCPUs (AMD EPYC), summing to 1.9 min.", "BoltzTraP2, band interpolation and Boltzmann transport (12 atoms, 20 bands, 103 irreducible k-points): 9 s on 4 vCPUs (Intel Xeon).", "BoltzTraP2, band interpolation and search for valleys (12 atoms, 20 bands, 103 irreducible k-points): 5 s on 4 vCPUs (Intel Xeon).", "Together these used 31 vCPU-minutes."]}}